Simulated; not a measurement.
{"formula": "Li2PdO2", "space_group": "Immm", "property": "point defect", "of": {"defect": "interstitial Pd"}, "method": {"name": "r²SCAN supercell at one k-point, searched from several starting structures in PBEsol, corrected for its size, and set against HSE06's band edges", "program": "VASP 6.6.1, with our DFT code for the band edges and the permittivity, and pydefect 0.10.1 for the correction"}, "notes": ["Charges from +4 to −2 were calculated, in a supercell of 80 atoms whose images lie 9.6 Å apart. There, at one mean-value k-point, away from Γ, VASP relaxed 20 defect structures with PBEsol, and then, with r²SCAN, the best at each charge that the defect held. A relaxation stops, often at its first step in the second functional, once it is predicted to gain under 4 meV more in the first or 8 meV in the second, and that gain is counted. One that runs out of steps may have up to 50 meV left. The size correction (after Kumagai and Oba) uses a static permittivity of 5.7 to 14.4 by axis.", "O₂ is taken as no richer than at 1000 K and 1 bar, and all else is at 0 K.", "The remaining notes are on the crystal's structure and ground state.", "In our tests on compounds of Rh, Ir, Pd, Pt or Au with oxygen or a halogen, the gap in r²SCAN was typically 30 to 50% narrower than HSE06's, which may itself be too wide."], "caution": "Some of these results are doubtful; see the notes after them.", "values": {"host_band_gap_eV": 3.2, "stable_charges": [2, 1, 0, -1, -2], "transition_levels": [{"charges": "+2/+1", "above_valence_band_eV": 0.71, "below_conduction_band_eV": 2.48}, {"charges": "+1/0", "above_valence_band_eV": 1.84, "below_conduction_band_eV": 1.36}, {"charges": "0/-1", "above_valence_band_eV": 2.33, "below_conduction_band_eV": 0.87}, {"charges": "-1/-2", "above_valence_band_eV": 2.81, "below_conduction_band_eV": 0.39}], "formation_energy_with_fermi_level_at_valence_band_top_eV": {"+3": 2.52, "+2": 1.63, "+1": 2.35, "0": 4.18, "-1": 6.51, "-2": 9.32}, "formation_energy_with_fermi_level_in_mid_gap_eV": 3.94, "growth_for_these_energies": {"favours_the_defect": "most", "chemical_potentials_from_elements_at_0_K_eV": {"Pd": 0.0}, "in_equilibrium_with": ["elemental Pd"]}, "opposite_growth": {"chemical_potentials_from_elements_at_0_K_eV": {"Pd": -0.37}, "in_equilibrium_with": ["solid Li₂O from the Materials Project", "solid Li₂PdO₃ from the Materials Project"], "adds_to_formation_energy_eV": 0.37}, "unpaired_electrons": {"+2": 2, "+1": 1, "0": 0, "-1": null, "-2": 2}, "capture_of_a_carrier": {"charge_before": 0, "captures": "hole", "zero_phonon_line_eV": 1.84, "relaxation_energy_eV": 0.6, "mean_phonon_energy_meV": 39, "huang_rhys_factor": null, "classical_barrier_to_nonradiative_capture_eV": 0.64, "emission_peak_if_radiative_eV": 1.24, "emission_width_at_300_K_eV": 0.45}}, "structure": {"cell": {"a": 2.991, "b": 3.743, "c": 9.203}, "sites": [["Li", "4i", 0, 0, 0.2992], ["Pd", "2a", 0, 0, 0], ["O", "4j", 0.5, 0, 0.1509]], "relaxed_in": "r²SCAN", "starting_structure": "a measured one from the Crystallography Open Database"}, "ground_state": {"method": "r²SCAN", "program": "our DFT code", "energy_above_hull_meV_per_atom": 0, "magnetic_order": "none"}, "notes_on_the_results": {"notes": ["Aligned by the mean electrostatic potential, HSE06's valence-band top lies 0.96 eV below r²SCAN's, and its conduction-band bottom 0.66 eV above r²SCAN's, whose gap is 1.57 eV with the supercell's settings. Unless it is said below, a deep level stays put while those edges move, so its depth changes by that edge's shift.", "At a charge of +2, with two unpaired electrons and 43% of the atoms' spin on one Pd, it has 4 O at 2.20 to 2.56 Å, 2 Li at 2.25 Å and 4 Pd at 2.55 Å. At a charge of +1, with one unpaired electron and 50% of the atoms' spin on one Pd, it has 2 Li at 2.20 Å, 4 O at 2.49 Å and 4 Pd at 2.56 Å. At a charge of 0, it has 2 Li at 2.19 Å, 2 Pd at 2.45 Å and 4 O at 2.57 Å. At a charge of −1, with one unpaired electron and 66% of the atoms' spin on one Pd, it has 4 Li at 2.28 to 2.61 Å, 2 Pd at 2.45 Å and 2 O at 2.57 Å, and one Pd atom has moved 0.7 Å away from it. At a charge of −2, with two unpaired electrons and 66% of the atoms' spin on two Pd, it has 4 Li at 2.33 to 2.53 Å, 2 Pd at 2.47 Å and 4 O at 2.77 Å.", "At a charge of 0 the defect can capture a hole from the valence-band top, which frees 1.84 eV. The atoms then move, by 7.1 amu^½ Å in mass-weighted distance, and give 0.60 eV to phonons, so the emission peaks at 1.24 eV. Of that relaxation, 0.21 eV is the correction for the cell's size, mostly for the ions' polarisation beyond it. The motion and its forces are only those within the cell. By the forces that set off that motion, the phonons' mean energy is 39 meV, and so the Huang–Rhys factor is 15. That makes the band 0.36 eV wide at half its height in the cold, and 0.45 eV at 300 K. The two states' parabolas cross 0.64 eV up, which is the classical barrier to capture without light. Any error in HSE06's gap passes into these energies. Stiff modes rule the phonons' mean energy, and far softer ones the atoms' motion, so that Huang–Rhys factor can't be trusted. The hole is taken from its band's edge, though by this method it first traps itself in this crystal, by perhaps 0.23 eV, which would lower the zero-phonon line by as much. In our tests in GaN, this method's emission peaks were 0.15 to 0.9 eV too low.", "Where Pd has a partly filled d or f shell, its levels are less sure, since r²SCAN misplaces such a shell. The spin isn't settled, since with three unpaired electrons the charge of −1 lies only about 0.15 eV higher than with one.", "With the Fermi level at the valence-band top, the formation energy is 3.72 eV at a charge of +4. By these runs that charge is never stable, and in a larger cell the defect may not keep it.", "At a charge of +3, where it isn't stable, the last carriers may be the band's own, which only so small a cell holds near the defect. The size correction reaches 2.4 eV, so the energy at a charge of +3 is less sure. The level (+2/+1) lies inside r²SCAN's own valence band, and would leave the gap if it moved with that edge to HSE06's. The level (−1/−2) lies inside r²SCAN's own conduction band, and would leave the gap if it moved with that edge to HSE06's. By this method, the last electron at a charge of −2 is bound hardly more deeply, if at all, than one that traps itself in the perfect crystal, which gains 0.45 eV with its self-interaction avoided. So it may belong or pass to the host, and that charge may not be stable. Each charge's spin was chosen at a k-point that splits degenerate levels, and in PBEsol unless another came close there, so a higher one may be the true one. Only its likeliest places were calculated, so a lower one may have been missed. Only the nearest neighbours are listed, so longer bonds may be left out. In such a compound of Pd, HSE06's gap may be too wide as well as too narrow, and the levels' depths err with it. The edges' error also passes into the formation energies of charged states, and of those with a shallow or localised carrier."], "on_the_method": {"known_error": "This sort of defect wasn't checked systematically, but donors' levels deeper than 0.1 eV were 0.4 eV from measured ones on average, and anion vacancies' 0.6 eV; formation energies were 0.5 eV off for Schottky and Frenkel pairs, nearly all in halides, and a like calculation of neutral oxygen vacancies was 0.8 eV off."}}, "run_times": {"this_property": ["Our DFT code, r²SCAN single point (5 atoms, 200 k-points): 5 s on 4 vCPUs (AMD EPYC).", "Our DFT code, HSE06 single point with band energies (5 atoms, 243 k-points, bands at 6 k-points): 20 s on 16 vCPUs (AMD EPYC).", "Our DFT code, r²SCAN single point with band energies (5 atoms, 384 k-points, bands at 4 k-points): 7 s on 4 vCPUs (AMD EPYC).", "Our DFT code, r²SCAN DFPT Γ-point phonons, permittivity and Born charges with their ground state (5 atoms, 320 k-points, further k-points of its own for the field's response): 16 s on 16 vCPUs (AMD EPYC).", "pydefect, finite-size charge corrections, 26 runs: 2 to 4 s each on 4 vCPUs (AMD EPYC), summing to 81 s.", "Its runs, timed or not, include those on the perfect crystal, and any on an element, but not those behind its hull of competing phases."]}}